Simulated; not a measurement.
{"step": "SiF2CH3* → SiFCH3* + F*", "face": "IrSi(011)", "about": "Part of a network of reactions for the thermal atomic layer deposition of IrSi on itself. The slab was cut from the crystal at rev-vdW-DF2's lattice (a = 5.556, b = 3.295, c = 6.265 Å), and is 7.4 Å thick, with its lowest 50% of atoms held and Si outermost. In rev-vdW-DF2 it had the lowest surface energy, by only 1 to 3%, of 38 endings of 9 low-index faces that aren't polar, each in its smallest cell, at chemical potentials midway between those of the film's equilibria with its two neighbouring solids. In rev-vdW-DF2's tests of this slab with Cl, CO and an adatom, a finer k-mesh than the energies' moved an energy of adsorption by up to 0.03 eV (1.6%), and more held layers by 0.07 eV (4.1%), where the percentages are of those energies' mean size.", "method": "Plane-wave PAW DFT in our DFT code. rev-vdW-DF2 made the structures and vibrations, from starts that learned potentials proposed, and r²SCAN+rVV10, optB88-vdW and RPBE are single points on those structures. optB88-vdW is close kin to rev-vdW-DF2, so their agreement shows little, and RPBE has no dispersion, so it binds large fragments too weakly. A star marks what is adsorbed. Each fragment is alone in its cell on a clean face, where a film that grows is crowded and rough. Energies are electronic, with no zero-point energy unless they say so. The slab is Ir48Si48, with its lowest 48 atoms held, in a cell of 1.57 nm² by 25 Å, with a dipole correction. Its k-mesh is 2×2 shifted for structures and 2×2 shifted for energies, which are extrapolated from a Gaussian smearing of 0.2 eV. Each energy had a search for lower electronic states. rev-vdW-DF2's also tested for a magnet, and the other methods have spin only where it found one. Wavenumbers are with the slab held still, so by the reduced mass the stretch of a bond to one of its atoms is too low, by up to about half where that atom is much the lighter. Reactants and products are each at their lowest found, and apart, from runs that aren't among those timed here. Atoms count as bonded within 1.22 times the sum of their covalent radii plus 0.1 Å, and hollows of different stacking aren't told apart.", "search": "The learned potential PET-MAD began 18 scans and 40 guesses with the bonds half made, and refined the lowest, which it also tried at 24 other places. Another learned potential climbed from 32 copies of the lowest tops. DFT tried 4 of the lowest paths, and a lower one may exist. Moves between sites and conformers are taken to be faster than the step. One calculator jumped between all these structures, which is the likely cause of any warning on its trajectory's energy.", "known_errors": ["Against 15 barriers of small molecules on Ru, Rh, Ir and NiAl, derived from measurements (three are those of functionals that match molecular beams, one of them RPBE), the mean absolute error was 0.41 eV (46% of the mean size) in rev-vdW-DF2, 0.50 (55%) in r²SCAN+rVV10, 0.35 (39%) in optB88-vdW and 0.16 (18%) in RPBE. On average rev-vdW-DF2 put the 7 from the gas 0.56 eV (77%) too low, the 5 splittings on the surface 0.29 eV (31%) too low and the 3 recombinations 0.28 eV (22%) too high. In rev-vdW-DF2, 29 differences between them of over 0.2 eV (0.87 on average) were 58% off, and 86% had the right sign. So rev-vdW-DF2 missed our pass mark (0.2 eV and 25%, with differences under 50% off and 85% right in sign). RPBE met it. Trends between faces are barely tested. No measured case had a halogen, a precursor or a large ligand, or was on Mo or a silicide.", "A random 162 steps were searched again on PET-MAD alone, about three times as hard and from another seed. In rev-vdW-DF2 its top was over 0.1 eV lower (about 14% of a typical barrier) in 24, and that much higher in 11. Only 10 of the lower ones were converged saddles that lead to the products, and those were at most 0.5 eV lower.", "As a test of the program alone, VASP made r²SCAN+rVV10 single points on the same structures for 1099 steps of smaller fragments without spin. Its barriers differed from our DFT code's by a mean 0.004 eV (0.6% of their mean size), and by at most 0.03."], "outcome": "The top is a saddle that was converged on DFT's forces, with a negative curvature along its mode. DFT relaxations from its two sides gave the structures before and after it. Those could stop at 0.05 eV/Å, so either may be a shelf and no true minimum.", "top_above_the_reactants_eV": {"rev-vdW-DF2": 0.06, "r²SCAN+rVV10": 0.09, "optB88-vdW": 0.07, "RPBE": 0.11, "range": "0.05 eV, of values near zero (0.03 eV without RPBE)"}, "reaction_energy_eV": {"rev-vdW-DF2": -0.55, "r²SCAN+rVV10": -0.61, "optB88-vdW": -0.52, "RPBE": -0.61, "range": "0.09 eV, 16% of their mean size (0.09 eV without RPBE)", "signs": "agree"}, "rates": {"about": "By transition-state theory, at kT/h over the highest in free energy of the top and the two sides, with no tunnelling, diffusion or count of equivalent paths. Where two fragments meet, a constant is per site, and is to be multiplied by both coverages. The adsorbate's atoms vibrate harmonically on a rigid slab, with imaginary modes and those under 50 cm⁻¹ raised to that, which understates the entropy of what is loosely bound.", "°C": [200, 300, 400], "forward": {"rev-vdW-DF2_zero_point_change_to_the_top_eV": -0.01, "rev-vdW-DF2_prefactor_over_the_top_at_300_°C_per_s": "2.3e+12", "log10_rate_constant_per_s": {"rev-vdW-DF2": [11.8, 11.9, 12.0], "r²SCAN+rVV10": [11.5, 11.7, 11.8], "optB88-vdW": [11.7, 11.8, 11.9], "RPBE": [11.3, 11.5, 11.6], "range": [0.5, 0.4, 0.4], "range_without_RPBE": [0.3, 0.2, 0.2]}}, "backward": {"rev-vdW-DF2_zero_point_change_to_the_top_eV": 0.0, "rev-vdW-DF2_prefactor_over_the_top_at_300_°C_per_s": "2.0e+12", "log10_rate_constant_per_s": {"rev-vdW-DF2": [5.8, 6.9, 7.7], "r²SCAN+rVV10": [4.9, 6.2, 7.1], "optB88-vdW": [6.0, 7.1, 7.9], "RPBE": [4.6, 6.0, 6.9], "range": [1.4, 1.1, 1.0], "range_without_RPBE": [1.1, 0.9, 0.8]}}}, "in_rev-vdW-DF2": {"apart": {"SiF2CH3*": "Si to 1 Ir and 1 Si; F to 1 Si", "SiFCH3*": "Si to 2 Ir", "F*": "F to 1 Si"}, "along_the_path": {"before": {"eV_against_the_top_on_the_structures_mesh": -0.06, "parting_Si5–F6_Å": 1.83, "bonded": "Si to 1 Ir and 1 Si; F to 1 Si"}, "top": {"eV_against_the_top_on_the_structures_mesh": 0.0, "parting_Si5–F6_Å": 2.05, "bonded": "Si to 2 Ir and 1 Si; F to 1 Si"}, "after": {"eV_against_the_top_on_the_structures_mesh": -0.63, "parting_Si5–F6_Å": 3.29, "bonded": "Si to 2 Ir; F to 1 Si"}}, "at_the_top": {"bonds_to_the_slab_Å": {"Si5–Ir(s)": [2.29, 2.92], "Si5–Si(s)": [2.82], "F6–Si(s)": [1.76]}, "own_bonds_Å": {"C1–H2": 1.1, "C1–H3": 1.1, "C1–H4": 1.1, "C1–Si5": 1.87, "Si5–F6": 2.05, "Si5–F7": 1.61}, "bader_charge_e": 0.04, "bader_charges_e": {"C1": -0.73, "H2": 0.04, "H3": 0.04, "H4": 0.03, "Si5": 2.4, "F6": -0.88, "F7": -0.86}, "work_function_eV": {"clean": 4.95, "with_it": 4.87}, "d_band_centre_of_the_bonded_atoms_when_clean_eV": -2.11, "largest_move_of_a_slab_atom_Å": 0.21, "wavenumbers_cm-1": "82i 80 98 119 180 206 227 233 247 352 465 699 771 777 841 1229 1386 1397 2936 3020 3036", "structure_Å": "C1 0.00 0.00 2.55; H2 -0.68 -0.72 2.07; H3 0.32 -0.39 3.53; H4 -0.53 0.95 2.70; Si5 1.54 0.25 1.52; F6 2.00 -1.73 1.83; F7 2.56 0.94 2.56; Ir(s) 2.30 0.19 -0.64; Ir(s) -0.27 1.25 -0.55; Si(s) 2.12 -2.13 0.12"}}, "run_times": ["a search for a fragment's poses with the learned potential PET-MAD (103 atoms): 545 s on 16 vCPUs (AMD EPYC).", "a search for a step's saddles with the learned potential PET-MAD (103 atoms): 902 s on 16 vCPUs (Intel Xeon).", "rev-vdW-DF2 search for a saddle and its ends in our DFT code, with the learned potential PET-MAD choosing the steps, 2 runs (103 atoms): 493 to 5,536 s each on 16 vCPUs (AMD EPYC, Intel Xeon).", "rev-vdW-DF2 relaxation of a slab in our DFT code (96 atoms): 55 s on 16 vCPUs (AMD EPYC).", "rev-vdW-DF2 single point on a slab in our DFT code, with a search for lower electronic states, 3 runs (96 to 103 atoms): 29 to 448 s each on 16 vCPUs (AMD EPYC, Intel Xeon).", "r²SCAN+rVV10 single point on a slab in our DFT code, with a search for lower electronic states, 2 runs (96 to 103 atoms): 116 to 207 s each on 16 vCPUs (AMD EPYC).", "optB88-vdW single point on a slab in our DFT code, with a search for lower electronic states, 2 runs (96 to 103 atoms): 31 to 42 s each on 16 vCPUs (AMD EPYC).", "RPBE single point on a slab in our DFT code, with a search for lower electronic states, 2 runs (96 to 103 atoms): 21 to 45 s each on 16 vCPUs (AMD EPYC).", "searches for saddles and their ends with a learned potential, and not DFT (103 atoms): 9 s on one shared H100.", "rev-vdW-DF2 force constants of an adsorbate by finite differences in our DFT code, 2 runs (103 atoms): 399 to 612 s each on 16 vCPUs (AMD EPYC, Intel Xeon)."]}